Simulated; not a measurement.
{"formula": "PaPuBr6", "space_group": "C2/m", "property": "orbital make-up of the electronic states", "method": {"name": "r²SCAN+rVV10, with Löwdin's projections of the states", "program": "our DFT code", "known_error": "In our tests on 61 crystals, our DFT code and VASP agreed within 0.05 eV on a centre and 1 point on a share nine times in ten, but another choice of orbitals often changes a share by 10 to 60% of itself, and typically moves a centre by 0.1 eV, or by 0.3 for an early metal's d and 0.7 for a metal's p."}, "notes": ["Our DFT code projects the states on free atoms' orbitals, made orthogonal by Löwdin's method, and our own script averages over energy, so counts and shares are approximate.", "A shell's centre is the mean energy of the middle 80% of its filled states, over all its element's atoms, and its marks are the means around their 10% and 90% points. Its count includes its share of the bonds, so a formally empty shell has one too.", "Energies are from the Fermi level, and states are counted down to −12 eV, or −17 for Pa 6d, Pu 6d and Br 4p. A shell may have gaps between its marks, so its centre is a mean and needn't be a level. Weight in a distant band can pull a mark far out, and the centre too.", "In reality the 5f states of Pa and Pu are much changed by spin–orbit coupling and by correlation, which are left out, so their figures are only a rough guide.", "Densities of states are of both spins, and are converged to about 5%, except beside narrow peaks and in dips. Those at the Fermi level are averaged over about 0.1 eV, so beside a steep edge they take in its tail.", "The rest of the states lies in shells that aren't named, such as most elements' outer s, or in no orbital, as between the atoms. Most metals' empty p shells aren't projected on, so their neighbours' counts and shares take in part of that weight.", "The d shells of Pa and Pu are wide enough to take in part of the neighbours' states, so their weight in the filled states and at the Fermi level can be too high.", "These states are calculated without spin–orbit coupling, which would split Br 4p.", "The remaining notes are on the crystal's structure and ground state.", "Few compounds of Pa have been made, so a missing competing phase is likelier than usual.", "A partly filled 5f shell has several states in r²SCAN, and a calculation can end in one that is up to 0.1 eV per atom above the lowest, with another gap and another ranking of the magnetic orders.", "The ground state's moments on protactinium and plutonium are the spins alone, without the orbital moments that spin–orbit coupling brings. The real moments on protactinium and plutonium, and their order, may be quite different, or they may vanish.", "r²SCAN+rVV10 can give a metal moments that are too large, or that the real one lacks, and can choose the wrong order."], "caution": "The crystal's structure or ground state is in some doubt; see the notes after the results.", "values": {"filled_shells": {"Pa 6d": {"electrons_per_atom": 2.0, "centre_eV": null, "lower_mark_eV": null, "upper_mark_eV": -4.2}, "Pa 5f": {"electrons_per_atom": 2.0, "centre_eV": -1.39, "lower_mark_eV": -4.4, "upper_mark_eV": -0.1}, "Pu 6d": {"electrons_per_atom": 1.5, "centre_eV": null, "lower_mark_eV": null, "upper_mark_eV": -4.1}, "Pu 5f": {"electrons_per_atom": 5.7, "centre_eV": -0.69, "lower_mark_eV": -1.8, "upper_mark_eV": -0.2}, "Br 4p": {"electrons_per_atom": 5.2, "centre_eV": -4.49, "lower_mark_eV": -5.6, "upper_mark_eV": -3.6}}, "states_at_the_fermi_level_per_eV_per_atom": 0.48, "mean_states_per_eV_per_atom_in_ranges_from_the_fermi_level": {"−1.5 to 0 eV": 0.58, "−0.3 to 0 eV": 0.41, "0 to 0.3 eV": 0.27, "0 to 1.5 eV": 1.06}, "shares_at_the_fermi_level_percent": {"Pu 5f": 50, "Pa 5f": 39, "Pu 6d": 4, "Pa 6d": 3, "Br 4p": 2, "the rest": 2}, "states_at_the_fermi_level_per_eV_per_atom_of_its_element": {"Pa 6d": 0.13, "Pa 5f": 1.51, "Pu 6d": 0.14, "Pu 5f": 1.95, "Br 4p": 0.014}}, "structure": {"cell": {"a": 7.182, "b": 11.715, "c": 7.154, "beta": 107.12}, "sites": [["Pa", "2a", 0, 0, 0], ["Pu", "2d", 0, 0.5, 0.5], ["Br", "4i", 0.2538, 0, 0.7623], ["Br", "8j", 0.2379, 0.168, 0.2479]], "relaxed_in": "r²SCAN+rVV10", "starting_structure": "a calculated one from the Alexandria database"}, "ground_state": {"method": "r²SCAN+rVV10", "program": "our DFT code", "energy_above_hull_meV_per_atom": 58, "magnetic_order": "ferromagnetic", "kind_of_order_is_decided_in_this_method": false}, "notes_on_the_results": {"notes": ["Part of Pa 6d lies far down, among the s bands, which pull its lower mark down to −16.7 eV, and can pull its centre too, which comes out at −6.49 eV, so neither is given as a value.", "Part of Pu 6d lies far down, among the s bands, which pull its lower mark down to −16.6 eV, and can pull its centre too, which comes out at −6.95 eV, so neither is given as a value.", "Within 1.5 eV of the Fermi level the density of states, per eV and atom and averaged over about 0.1 eV, is highest (3.06) at +1.30 eV. Unaveraged, it is under 0.002, as in a gap or a very light band, from about −3.32 to −1.22 eV.", "The remaining notes are on the crystal's structure and ground state.", "The magnetic order is undecided, since the lowest states are too close to rank with confidence.", "The magnetic order is in doubt, since the runs that ranked the orders may have filled the orbitals differently.", "r²SCAN puts the filled 5f levels of protactinium and plutonium too high and the empty ones too low, which can close a gap, and then makes its magnetic order unreliable. Such salts are usually insulators, so the real crystal may well have a gap."]}, "run_times": {"this_property": ["Our DFT code, r²SCAN+rVV10 single point with density of states (8 atoms, 288 k-points, 31×31×31 k-mesh for the density of states, spin-polarised): 48 min on 16 vCPUs (Intel Xeon)."]}}